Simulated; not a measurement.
{"fragment": "Ru(acac)2(CO)2", "formula": "RuC12H14O6", "covered_by": "Si*, 25 in the cell, or 15.7 a nm²", "abbreviations": {"acac": "acetylacetonate, C5H7O2"}, "face": "Ru(0001)", "about": "Part of a network of reactions for the thermal atomic layer deposition of Ru on itself. The slab was cut from the crystal at rev-vdW-DF2's lattice (a = 2.711, c = 4.276 Å), and is 6.4 Å thick, with its lowest 50% of atoms held. In rev-vdW-DF2's tests of this slab with Cl, CO and an adatom, a finer k-mesh than the energies' moved an energy of adsorption by up to 0.01 eV (0.5%), a wider cell (where the site was the same) by 0.01 eV (0.6%), and more held layers by 0.07 eV (3.3%), where the percentages are of those energies' mean size.", "method": "Plane-wave PAW DFT in our DFT code. rev-vdW-DF2 made the structures and vibrations, from starts that learned potentials proposed, and r²SCAN+rVV10, optB88-vdW and RPBE are single points on those structures. optB88-vdW is close kin to rev-vdW-DF2, so their agreement shows little. RPBE has no dispersion, so it binds large fragments too weakly, to the slab and to each other. A star marks what is adsorbed. Energies are electronic, with no zero-point energy unless they say so. PET-MAD ran with D3 dispersion. The slab is Ru100, with its lowest 50 atoms held, in a cell of 1.59 nm² by 30 Å, with a dipole correction. Its k-mesh is 2×2 shifted for structures and 3×3 shifted for energies, which are extrapolated from a Gaussian smearing of 0.2 eV. Each energy had a search for lower electronic states. rev-vdW-DF2's also tested for a magnet, and the other methods have spin only where it found one. In a bond or a structure the slab's atoms are marked (s) and the layer's (l), and z is from the slab's highest atom under the layer alone. Atoms count as bonded within 1.22 times the sum of their covalent radii plus 0.1 Å, and hollows of different stacking aren't told apart. Wavenumbers are with the slab held still, so by the reduced mass the stretch of a bond to one of its atoms is too low, by up to about half where that atom is much the lighter. The layer is held still too, so the stretch of a heavy atom's bond to one of its light atoms can be several times too low. The layer serves as the surface. Its atoms stay near their places in the lowest arrangement found in which all touch the slab, and none of the slab's moves by over about 1.8 Å. Each energy is taken against that layer alone. Whatever the equation names is added to the whole layer. Whether such a layer would form, or last at a process's temperature, isn't tested here.", "the_layer_alone_in_rev-vdW-DF2": {"copies_by_their_bonds": {"Si to 3 Ru": 23, "no bond to the slab": 2}, "contacts_of_bonding_length_between_copies": {"Si–Si": 59}}, "known_errors": ["Against 9 binding energies of H, O and small molecules on Ru, Rh and Ir, derived from measurements, the mean absolute error was 0.33 eV (29% of the mean size) in rev-vdW-DF2, 0.49 (43%) in r²SCAN+rVV10, 0.33 (29%) in optB88-vdW and 0.29 (25%) in RPBE. In rev-vdW-DF2, all of them were too strong. RPBE's error is mostly that of NH₃ and two alkanes, which it binds too weakly or not at all. In rev-vdW-DF2, 7 differences between them of over 0.2 eV (0.61 on average) were 25% off, and 100% had the right sign. So rev-vdW-DF2 missed our pass mark (0.2 eV and 25%, with differences under 50% off and 85% right in sign). Trends between faces are barely tested. No measured case had a halogen, a precursor or a large ligand, or was on Mo or a compound.", "In all 26 whole reactions that were checked against tabulated enthalpies (of metal halides, carbonyls and RuO₄), all four methods put the way from the gaseous precursor to the film too far uphill, by a mean 1.6 to 1.9 eV a molecule (47% to 57% of the mean size). Their spread doesn't show this error, and how it's shared among the steps is unknown.", "That check is of clean faces. Among spectators only two values were checked, water's binding among O on Ru and CO's barrier to burning among O on Rh (with 0.44 of a layer, against the measured 0.5), and the mean absolute error was 0.18 eV (20% of the mean size) in rev-vdW-DF2, 0.33 (37%) in r²SCAN+rVV10, 0.18 (21%) in optB88-vdW and 0.27 (30%) in RPBE. These are too few for a pass.", "A lower arrangement may exist. A fragment that is no step's reactant has seldom had such a start.", "Of 161 random states and tops on covered faces, a search twice as long from another seed found one lower by over 0.1 eV for 29 (18%), by 1.12 eV at most, and only a higher one for 25. It found one for 1 of the 2 that had none.", "In 14 random cases with no spin in the narrower cells, VASP's r²SCAN+rVV10 gave the saddles' heights over their two ends within 0.008 eV of this program's on average (1.0% of their mean size), and 0.04 eV at worst."], "search": "The learned potential PET-MAD relaxed 112 starts, and then 96 changes to the lowest. The starts brought the free molecule down onto the layer, so a lower form may lie behind a barrier. Another learned potential relaxed the lowest again, with more starts. DFT relaxed 4 of the proposed structures.", "reaction": "Ru(acac)2(CO)2(g) → Ru(acac)2(CO)2*", "its_energy_eV": {"covered": {"rev-vdW-DF2": -0.86, "optB88-vdW": -1.1, "signs": "differ, but only by RPBE's"}, "clean": {"rev-vdW-DF2": -2.88, "r²SCAN+rVV10": -3.7, "optB88-vdW": -2.76, "RPBE": 0.52}}, "rise_from_the_clean_face_eV": {"rev-vdW-DF2": 2.02, "r²SCAN+rVV10": 2.8, "optB88-vdW": 1.67, "signs": "agree"}, "in_rev-vdW-DF2": {"bonded": "no bond to the slab", "bonded_on_the_clean_face": "Ru to 1 Ru; O to 1 Ru (×3); C to 1 Ru (×2); H to 1 Ru; C to 2 Ru", "bonds_to_the_slab_Å": "none, and the nearest contact is 2.86 Å", "own_bonds_Å": {"C2–C6": 1.51, "Ru1–O7": 2.06, "C6–O7": 1.28, "C6–C8": 1.41, "C8–C10": 1.41, "C10–C11": 1.5, "Ru1–O15": 2.08, "C10–O15": 1.28, "C16–C20": 1.5, "Ru1–O21": 2.08, "C20–O21": 1.29, "C20–C22": 1.4, "C22–C24": 1.41, "C24–C25": 1.51, "Ru1–O29": 2.06, "C24–O29": 1.28, "Ru1–C30": 1.86, "C30–O31": 1.16, "Ru1–C32": 1.86, "C32–O33": 1.16}, "bader_charge_e": -0.06, "bader_charges_e": {"Ru1": 1.37, "C2": 0.02, "C6": 0.75, "O7": -1.07, "C8": -0.08, "C10": 0.76, "C11": 0.0, "O15": -1.11, "C16": 0.0, "C20": 0.74, "O21": -1.11, "C22": -0.06, "C24": 0.75, "C25": 0.01, "O29": -1.07, "C30": 0.96, "O31": -1.1, "C32": 0.96, "O33": -1.1}, "work_function_eV": {"the_layer_alone": 5.03, "with_it": 5.3}, "wavenumbers_cm-1": "17 22 24 36 38 43 59 65 69 72 85 87 93 95 103 113 114 154 171 177 181 207 218 230 245 257 259 303 305 413 420 434 446 480 497 516 534 536 538 575 605 631 637 646 653 671 674 761 768 920 920 936 939 993 994 1004 1008 1010 1012 1013 1016 1184 1187 1250 1254 1330 1334 1343 1347 1387 1394 1401 1404 1407 1414 1423 1425 1439 1451 1501 1506 1521 1542 1971 2035 2926 2933 2935 2946 2980 2987 3004 3010 3035 3039 3043 3049 3095 3096", "structure_Å": "Ru1 0.00 0.00 7.13; C2 0.59 -4.25 6.50; H3 1.54 -4.20 5.95; H4 0.82 -4.52 7.54; H5 -0.04 -5.03 6.04; C6 -0.07 -2.90 6.45; O7 0.54 -1.99 7.12; C8 -1.26 -2.73 5.72; H9 -1.73 -3.64 5.33; C10 -1.91 -1.52 5.42; C11 -3.25 -1.53 4.75; H12 -3.22 -0.92 3.83; H13 -3.98 -1.05 5.42; H14 -3.59 -2.55 4.51; O15 -1.44 -0.35 5.67; C16 3.37 1.22 4.75; H17 3.41 0.46 3.95; H18 4.06 0.87 5.54; H19 3.72 2.18 4.37; C20 1.98 1.29 5.34; O21 1.47 0.16 5.67; C22 1.37 2.54 5.50; H23 1.87 3.40 5.06; C24 0.12 2.78 6.11; C25 -0.54 4.12 5.93; H26 -1.32 4.03 5.16; H27 -1.03 4.44 6.86; H28 0.17 4.89 5.59; O29 -0.55 1.96 6.83; C30 -1.29 -0.23 8.45; O31 -2.09 -0.37 9.28; C32 1.27 0.41 8.44; O33 2.05 0.66 9.25"}, "notes": ["Ru(acac)2(CO)2* is bound differently on the clean face (Ru to 1 Ru; O to 1 Ru (×3); C to 1 Ru (×2); H to 1 Ru; C to 2 Ru), so the two faces' values are of unlike states."], "run_times": ["a search for a fragment's layers with the learned potential PET-MAD (137 atoms): 3,958 s on 16 vCPUs (AMD EPYC).", "anneals by molecular dynamics, and relaxations with a learned potential, and not DFT (125 atoms): 116 s on one shared H100.", "relaxations with a learned potential, and not DFT, 2 runs (125 to 158 atoms): 2 to 79 s each on one shared H100.", "rev-vdW-DF2 relaxation of a slab in our DFT code, 8 runs (125 to 158 atoms): 85 to 1,515 s each on 16 vCPUs (AMD EPYC, Intel Xeon).", "rev-vdW-DF2 single point on a slab in our DFT code, with a search for lower electronic states, 2 runs (125 atoms): 60 to 2,679 s each on 16 vCPUs (AMD EPYC, Intel Xeon).", "a search for a fragment's poses with the learned potential PET-MAD (158 atoms): 2,507 s on 16 vCPUs (Intel Xeon).", "a run of our DFT code that needed more memory, 2 runs (125 to 158 atoms): 575 to 1,087 s each on 16 vCPUs (AMD EPYC, Intel Xeon).", "rev-vdW-DF2 single point on a slab in our DFT code, with a search for lower electronic states, 2 runs (125 to 158 atoms): 875 to 951 s each on 32 vCPUs (Intel Xeon).", "r²SCAN+rVV10 single point on a slab in our DFT code, with a search for lower electronic states, 2 runs (125 to 158 atoms): 552 to 785 s each on 16 vCPUs (AMD EPYC, Intel Xeon).", "optB88-vdW single point on a slab in our DFT code, with a search for lower electronic states, 2 runs (125 to 158 atoms): 176 to 230 s each on 16 vCPUs (AMD EPYC, Intel Xeon).", "RPBE single point on a slab in our DFT code, with a search for lower electronic states, 2 runs (125 to 158 atoms): 142 to 365 s each on 16 vCPUs (Intel Xeon).", "rev-vdW-DF2 force constants of an adsorbate by finite differences in our DFT code, 6 runs (158 atoms): 1,411 to 4,566 s each on 16 vCPUs (AMD EPYC, Intel Xeon)."]}